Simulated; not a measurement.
{"formula": "TeO3", "space_group": "R-3c", "property": "point defect", "of": {"defect": "Mo on Te's site"}, "method": {"name": "HSE06 supercell at one k-point, with the atoms held where r²SCAN left them after a search in PBEsol, and corrected for its size", "program": "VASP 6.6.1, with our DFT code for the band gap and the permittivities, and pydefect 0.10.1 for the correction", "known_error": "This sort of defect wasn't checked systematically, but donors' levels deeper than 0.1 eV were 0.3 eV from measured ones on average, and anion vacancies' 0.5 eV; it binds localised holes less deeply than our study in r²SCAN, by up to 2 eV in the widest gaps."}, "notes": ["Charges from +4 to −2 were calculated, in a supercell of 64 atoms whose images lie 9.9 Å apart. There, at one mean-value k-point, away from Γ, VASP relaxed 20 defect structures with PBEsol, and then, with r²SCAN, the best at each charge that the defect held. A relaxation stops, often at its first step in the second functional, once it is predicted to gain under 4 meV more in the first or 8 meV in the second, and that gain is counted. One that runs out of steps may have up to 50 meV left. The size correction (after Kumagai and Oba) uses a static permittivity of 11.6 to 14.7 by axis.", "VASP then ran HSE06 on four of the defect's structures and on the perfect cell, with the atoms held. Those are the states that were stable in r²SCAN or might become so, and the hybrid hasn't tested any other charge. The valence-band top is the perfect cell's highest level, moved by r²SCAN's step from its k-point to the true top, and the gap of 2.9 eV is HSE06's by our DFT code. These values leave out spin–orbit coupling, which hardly changes the ground state's gap.", "Where Mo has a partly filled d or f shell, its levels are less sure, since its structures and spins are r²SCAN's, and a hybrid too can misplace such a shell.", "An electron that might trap itself beside it wasn't sought. Only the nearest neighbours are listed, so longer bonds may be left out.", "The remaining notes are on the crystal's structure and ground state.", "The gap in r²SCAN is typically 20 to 30% too narrow, by our tests."], "caution": "Some of these results are doubtful; see the notes after them.", "values": {"host_band_gap_eV": 2.93, "stable_charges": null, "transition_levels": [{"charges": "+3/+1", "above_valence_band_eV": null, "below_conduction_band_eV": null}, {"charges": "+1/0", "above_valence_band_eV": 0.72, "below_conduction_band_eV": 2.21}]}, "structure": {"cell": {"a": 4.945, "c": 13.079}, "sites": [["Te", "6b", 0, 0, 0], ["O", "18e", 0.3644, 0, 0.25]], "relaxed_in": "r²SCAN", "starting_structure": "a measured one from the Crystallography Open Database"}, "ground_state": {"method": "r²SCAN", "program": "our DFT code", "energy_above_hull_meV_per_atom": 0, "magnetic_order": "none"}, "notes_on_the_results": {"notes": ["The study in r²SCAN has these doubts. The closed shell at a charge of +2 came out unstable beside a stable open one, from whose structure it wasn't started. So a lower form or spin of it may have been missed, and its energy and levels aren't settled. By this method a hole also traps itself in the perfect crystal, by 0.48 eV, so no more than the rest of its depth binds it to the defect. The hybrid ran only on its structures, so a level beside a charge of +2 isn't settled here either.", "As the Fermi level rises through the gap, the defect's charge seems to go from +3 to +1, then 0. (+3/+1) isn't settled, and came out 0.64 eV above the valence-band top and 2.29 eV below the conduction-band bottom. It takes more than one electron at once (negative U), and there the charge +2 lies 0.21 eV higher. (+1/0) lies 0.72 eV above the valence-band top and 2.21 eV below the conduction-band bottom. No negative state was found to be stable in the gap.", "Counting from the valence-band top, the study from r²SCAN's energies, in the same gap, has (+3/+1) unsettled at 0.68 eV; (+1/0) at 0.74 eV. That study's energy at a charge of +1 isn't plain r²SCAN's, whose self-interaction tends to spread a carrier. The trapped hole's energy is taken from its orbital, as calculated in the same structure without that carrier. Not all of that study's levels are settled.", "At a charge of 0, it has 6 O at 1.90 Å, where Te had 6 O at 1.92 Å. At a charge of +1, with one unpaired electron and 76% of the atoms' spin on one O, it has 5 O at 1.78 to 1.88 Å, where Te had 6 O at 1.92 Å. At a charge of +3, with one unpaired electron and 61% of the atoms' spin on one O, it has 5 O at 1.76 to 2.07 Å, where Te had 6 O at 1.92 Å, and lies 0.4 Å off the site, and one O atom has moved 1.2 Å off its site.", "At a charge of +3, HSE06 leaves a force of 2.1 eV/Å, net of any in the perfect cell, on an atom, so that state might gain up to some tenths of an eV by relaxing. With self-interaction taken out, the study in r²SCAN traps a hole 0.74 eV from the valence-band top, at a charge of +1. Methods can differ by half an eV or more on such a carrier, even on one structure.", "HSE06 often makes so wide a gap too narrow, by a few tenths of an eV or, in the widest, by over 2 eV, so levels may lie further from one edge or both than is given, and one just inside the true gap may be missed."]}, "run_times": {"this_property": ["Our DFT code, r²SCAN single point (8 atoms, 100 k-points): 5 s on 4 vCPUs (AMD EPYC).", "Our DFT code, HSE06 single point with band energies (8 atoms, 100 k-points, bands at 2 k-points): 22 s on 16 vCPUs (AMD EPYC).", "Our DFT code, r²SCAN single point with band energies (8 atoms, 6×6×6 k-mesh, bands at 4 k-points): 5 s on 4 vCPUs (AMD EPYC).", "Our DFT code, r²SCAN DFPT Γ-point phonons, permittivity and Born charges with their ground state (8 atoms, 196 k-points, 196-point k-mesh for the density and further k-points of its own for the field's response): 22 s on 16 vCPUs (AMD EPYC).", "pydefect, finite-size charge corrections, 28 runs: 2 to 3 s each on 4 vCPUs (AMD EPYC), summing to 63 s.", "Its runs, timed or not, include those on the perfect crystal, and the semilocal search for the defect's structures."]}}